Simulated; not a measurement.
{"formula": "K3Nd(PO4)2", "space_group": "P2_1/m", "property": "dielectric response", "method": {"name": "r²SCAN perturbation theory, at 0 K", "program": "our DFT code", "known_error": "In our tests against measurements, in r²SCAN, electronic permittivities of main-group and closed-shell compounds were typically 4% too high (65 crystals); in oxides with 4f in the core, three electronic ones were within 7%."}, "notes": ["The indices and the reflectance, at normal incidence, hold well below the gap and above the vibrations, and the polarisability is by Clausius and Mossotti's relation. A single permittivity is a mean over directions, and the single index and the reflectance follow from the mean electronic permittivity. The principal indices are listed lowest first, and the birefringence is their spread.", "Tensors have x along a and y in the plane of a and b, and a Born tensor is that of the atom at its site's listed position, with a row for each direction of the field. An element's sites are numbered in the structure's order.", "The listed frequencies are harmonic, at Γ and transverse, with each degenerate set given once, and a negative one is imaginary. Stability away from Γ wasn't calculated.", "The remaining notes are on the crystal's structure and ground state.", "Nd is calculated as trivalent, with its 4f electrons held in the core, so their moment and levels are left out. Its PAW file is pslibrary's, regenerated with an added f projector that was set by agreement with VASP.", "The gap in r²SCAN is usually too narrow, but the 4f levels that are left out, above all Pr's and Tb's, can really lie inside a wide gap, and make the real one narrower still."], "caution": "Some of these results are doubtful; see the notes after them.", "values": {"static_permittivity": null, "electronic_permittivity": 2.72, "ionic_permittivity": null, "refractive_index": 1.65, "principal_refractive_indices": [1.623, 1.661, 1.667], "birefringence": 0.044, "reflectance_below_the_gap": 0.06, "electronic_polarisability_Å3_per_formula_unit": 17.5, "static_permittivity_tensor": null, "electronic_permittivity_tensor": [[2.64, 0, 0.02], [0, 2.76, 0], [0.02, 0, 2.78]], "born_charges_e": [{"site": "K1", "mean": 1.24, "tensor": [[1.36, 0, 0.08], [0, 1.17, 0], [0.06, 0, 1.19]]}, {"site": "K2", "mean": 1.18, "tensor": [[1.18, 0, 0.01], [0, 1.18, 0], [0.03, 0, 1.19]]}, {"site": "K3", "mean": 1.21, "tensor": [[1.36, 0, 0.04], [0, 1.14, 0], [0.03, 0, 1.14]]}, {"site": "Nd", "mean": 4.0, "tensor": [[3.34, 0, 0.09], [0, 4.22, 0], [0.14, 0, 4.44]]}, {"site": "P1", "mean": 3.11, "tensor": [[2.54, 0, -0.02], [0, 3.49, 0], [-0.32, 0, 3.32]]}, {"site": "P2", "mean": 3.59, "tensor": [[3.36, 0, 0], [0, 3.71, 0], [0.11, 0, 3.71]]}, {"site": "O1", "mean": -1.69, "tensor": [[-1.56, 0, -0.22], [0, -1.24, 0], [-0.07, 0, -2.26]]}, {"site": "O2", "mean": -1.66, "tensor": [[-1.84, 0, 0.15], [0, -1.41, 0], [0.25, 0, -1.74]]}, {"site": "O3", "mean": -1.9, "tensor": [[-1.46, 0, 0.53], [0, -1.33, 0], [0.6, 0, -2.9]]}, {"site": "O4", "mean": -1.68, "tensor": [[-2.39, 0, 0.04], [0, -1.3, 0], [-0.02, 0, -1.35]]}, {"site": "O5", "mean": -1.76, "tensor": [[-1.42, 0.03, 0.06], [0.06, -2.29, 0.57], [0.05, 0.59, -1.56]]}, {"site": "O6", "mean": -1.95, "tensor": [[-1.53, 0.55, -0.41], [0.71, -2.52, 0.83], [-0.47, 0.75, -1.81]]}], "infrared_active_frequencies_cm-1": [-57, 97, 99, 104, 115, 116, 129, 142, 148, 152, 169, 172, 178, 181, 185, 207, 209, 214, 220, 227, 238, 388, 404, 405, 455, 536, 540, 562, 576, 577, 590, 931, 961, 975, 1006, 1015, 1029, 1073, 1100], "permittivity_that_each_adds": null, "other_optical_frequencies_cm-1": [72, 78, 88, 97, 109, 111, 122, 122, 134, 137, 144, 153, 159, 160, 165, 178, 181, 182, 203, 206, 207, 229, 236, 241, 407, 408, 419, 442, 553, 554, 564, 570, 582, 605, 932, 967, 976, 990, 1015, 1019, 1046, 1102], "highest_polar_longitudinal_frequency_cm-1": 1124}, "structure": {"cell": {"a": 7.439, "b": 5.649, "c": 9.551, "beta": 90.77}, "sites": [["K", "2e", 0.008, 0.25, 0.1898], ["K", "2e", 0.3001, 0.25, 0.9173], ["K", "2e", 0.863, 0.25, 0.5942], ["Nd", "2e", 0.5069, 0.25, 0.2926], ["P", "2e", 0.3033, 0.25, 0.5745], ["P", "2e", 0.7359, 0.25, 0.9141], ["O", "2e", 0.2166, 0.25, 0.4261], ["O", "2e", 0.509, 0.25, 0.5547], ["O", "2e", 0.6789, 0.25, 0.0693], ["O", "2e", 0.9398, 0.25, 0.9002], ["O", "4f", 0.2459, 0.0266, 0.6555], ["O", "4f", 0.3434, 0.5274, 0.159]], "relaxed_in": "r²SCAN", "starting_structure": "a calculated one from the Materials Project"}, "ground_state": {"method": "r²SCAN", "program": "our DFT code", "energy_above_hull_meV_per_atom": 0, "magnetic_order_without_4f_moments": "none"}, "notes_on_the_results": {"notes": ["The static permittivity is too unsure to count as a result. A vibration at Γ is imaginary, at 57i cm⁻¹, so in r²SCAN the crystal would distort, unless zero-point motion or heat holds it. The ions' response holds only at a minimum. Moving the atoms along the vibration at 57i cm⁻¹ would lower the space group to P2_1. From the electrons and the real vibrations alone, the static permittivity would be 8.99 along b, and from 6.79 to 8.79 in the plane of a and c, with a mean of 8.19. That leaves out a polar vibration that came out imaginary or at zero, so a real crystal's value may be far higher for a field along that vibration's dipole.", "The lowest optical vibration's kinetic energy is 73% O and 14% Nd, and the highest one's 56% O and 44% P.", "By site, the lowest vibration's kinetic energy is 50% O2, 18% O5 and 14% Nd.", "The structure's symmetry forbids piezoelectricity."]}, "run_times": {"this_property": ["Our DFT code, r²SCAN DFPT Γ-point phonons, permittivity and Born charges with their ground state (28 atoms, 24 k-points): 12 min on 16 vCPUs (AMD EPYC)."]}}